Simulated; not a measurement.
{"formula": "As2S3", "space_group": "P-1", "property": "surface energy and band edges", "of": {"face": "(0 0 1)", "termination": "S, with As at 0.45 Å, S at 1.24 Å, As at 2.06 Å, S at 2.49 Å and S at 4.83 Å beneath it as cut"}, "method": {"name": "r²SCAN+rVV10 on a slab, with HSE06 for the band edges that are marked so", "program": "dft", "known_error": "In our tests on ten faces, ionisation energies were on average 0.4 eV off in HSE06 and 0.8 in r²SCAN, and up to 1.1 and 1.7 too low (MgO), and seven faces' affinities 0.3 and 0.4 eV off on average, and up to 0.9 and 1.2; the surface energy is untested."}, "notes": ["Layers, chains or molecules can stay where the learned potential left them, with forces under the limit, so the outer atoms' moves are unsure.", "The cut breaks no bond between nearest neighbours.", "The slab is bare and stoichiometric. A learned potential (PET-OMat) chose its cut and starting positions, from which r²SCAN+rVV10 relaxed it, with its middle held. A reconstruction may have been missed.", "The remaining notes are on the crystal's structure and ground state.", "A real form can lie above another if it is made at high pressure or temperature. DFT can also misrank two forms, as r²SCAN puts rutile above anatase, and hcp Co above bcc.", "The gap in r²SCAN+rVV10 is typically 20 to 30% too narrow, by our tests."], "structure": {"cell": {"a": 5.759, "b": 8.807, "c": 10.266, "alpha": 77.9, "beta": 76.19, "gamma": 89.85}, "sites": [["As", "2i", 0.0648, 0.1369, 0.3318], ["As", "2i", 0.1881, 0.8271, 0.1626], ["As", "2i", 0.3766, 0.6764, 0.8339], ["As", "2i", 0.3911, 0.3616, 0.6723], ["S", "2i", 0.0543, 0.2759, 0.6262], ["S", "2i", 0.0985, 0.0804, 0.1213], ["S", "2i", 0.2475, 0.4236, 0.881], ["S", "2i", 0.2427, 0.3802, 0.2523], ["S", "2i", 0.311, 0.7761, 0.6228], ["S", "2i", 0.4986, 0.1182, 0.7556]], "relaxed_in": "r²SCAN+rVV10", "starting_structure": "a measured one from the Crystallography Open Database", "slab": {"atoms": 60, "thickness_A": 29.2, "surface_cell": {"a": 5.76, "b": 8.81, "gamma": 89.9}}}, "values": {"surface_energy_J_per_m2": 0.15, "cleavage_energy_meV_per_A2": 19.0, "ionisation_energy_eV": 5.72, "electron_affinity_eV": 3.69, "ionisation_energy_hse06_eV": 6.03, "electron_affinity_hse06_eV": 3.4, "gap_at_face_eV": 2.03, "tensile_surface_stress_averaged_over_directions_N_per_m": -0.1, "outer_atoms_move_out_from_slab_middle_A": {"S": 0.01}}, "ground_state": {"method": "r²SCAN+rVV10", "program": "dft", "energy_above_hull_meV_per_atom": 6, "magnetic_order": "none"}, "notes_on_the_results": {"notes": ["Another cut of this face gives 0.15 J/m².", "The remaining notes are on the crystal's structure and ground state.", "The crystal lies 6 meV per atom above another structure of this formula, a measured one (COD 9008211) in space group P2_1/c."]}, "run_times": {"this_property": ["The learned potential PET-OMat, first guess at the structure, which DFT may not use (20 atoms): 7 s on 4 vCPUs (AMD EPYC).", "The learned potential PET-OMat, screening and relaxations of candidate slabs, 3 runs (at most 128 atoms): from 93 s (1 face) to 12 min (14 faces) on 16 vCPUs (AMD EPYC), summing to 16 min.", "r²SCAN+rVV10 relaxation in a fixed cell, 9 runs (6 k-points, cell with vacuum): from 15 s (60 atoms, 2 steps) to 52 s (60 atoms, 7 steps) on 16 vCPUs (AMD EPYC), summing to 4.4 min.", "r²SCAN+rVV10 single point, 16 runs: from 5 s (20 atoms, 24 k-points) to 29 s (60 atoms, 8 k-points, cell with vacuum) on 16 vCPUs (AMD EPYC), summing to 4.0 min.", "r²SCAN+rVV10 single point with band energies, 5 runs: from 8 s (20 atoms, 24 k-points, bands at 1 k-point) to 63 s (60 atoms, 12 k-points, bands at 29 k-points, cell with vacuum) on 16 vCPUs (AMD EPYC), summing to 4.0 min.", "r²SCAN+rVV10 single point with band energies (20 atoms, 16 k-points, bands at 1 k-point): 13 s on 4 vCPUs (AMD EPYC).", "HSE06 single point with band energies (20 atoms, 24 k-points, bands at 4 k-points): 30 s on 32 vCPUs (AMD EPYC).", "HSE06 single point, 4 runs (40 atoms, cell with vacuum): from 6.8 min (3 k-points) to 17 min (6 k-points) on 16 vCPUs (AMD EPYC), summing to 56 min.", "Together these used 23 vCPU-hours.", "These runs were for 5 cuts of its faces together."]}}